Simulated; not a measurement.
{"formula": "C14H10CdN6O6", "space_group": "C2/c", "property": "Bader charges", "method": {"name": "r²SCAN+rVV10, with Bader's analysis of the density", "program": "our DFT code", "known_error": "In our tests on over 100 crystals, our DFT code's and VASP's mean charges of an element differed by 0.01 e in the median, and by about 0.3 e at most, in perchlorates, where our DFT code's match a calculation with all the electrons."}, "notes": ["Sites are numbered by element in the order of the structure's list, and are given only where an element's atoms differ by 0.05 e or more.", "A Bader charge is not an oxidation state: in a salt it's usually smaller, and in an alloy it also counts how the atoms share the space.", "Our own script averages the atoms' charges, and gives any maximum of the density on a bond between two like atoms of a non-metal or metalloid to those atoms.", "The remaining notes are on the crystal's structure and ground state.", "The gap in r²SCAN+rVV10 is typically 20 to 30% too narrow, by our tests."], "structure": {"cell": {"a": 11.602, "b": 11.758, "c": 11.922, "beta": 102.63}, "sites": [["Cd", "4e", 0, 0.1839, 0.25], ["C", "8f", 0.0173, 0.3294, 0.4833], ["C", "8f", 0.0187, 0.3781, 0.9232], ["C", "8f", 0.1392, 0.29, 0.4914], ["C", "8f", 0.1346, 0.4141, 0.9362], ["C", "8f", 0.1699, 0.3502, 0.1306], ["C", "8f", 0.2122, 0.4004, 0.0421], ["C", "8f", 0.23, 0.3126, 0.5866], ["O", "8f", 0.0181, 0.0066, 0.3734], ["O", "8f", 0.1386, 0.0919, 0.6182], ["O", "8f", 0.1557, 0.0757, 0.1964], ["N", "8f", 0.0583, 0.3153, 0.1184], ["N", "8f", 0.0918, 0.0054, 0.6458], ["N", "8f", 0.1621, 0.2278, 0.405], ["H", "8f", 0.043, 0.3871, 0.6587], ["H", "8f", 0.166, 0.4522, 0.8657], ["H", "8f", 0.217, 0.3646, 0.6576], ["H", "8f", 0.1964, 0.0726, 0.9439], ["H", "8f", 0.2273, 0.3382, 0.2148]], "relaxed_in": "r²SCAN+rVV10", "starting_structure": "a measured one from the Crystallography Open Database"}, "values": {"mean_charges_e": {"Cd": 1.36, "C": 0.32, "O": -0.58, "N": -0.58, "H": 0.11}, "charges_of_unlike_sites_e": {"C1": 0.57, "C2": -0.02, "C3": 0.59, "C4": -0.03, "C5": 0.54, "C6": -0.03, "C7": 0.61, "O1": -0.57, "O2": -0.54, "O3": -0.62, "N1": -1.32, "N2": 0.89, "N3": -1.3, "H1": 0.06, "H2": 0.11, "H3": 0.12, "H4": 0.14, "H5": 0.11}, "mean_basin_volumes_Å3": {"Cd": 14.3, "C": 10.1, "O": 15.5, "N": 11.1, "H": 6.1}}, "ground_state": {"method": "r²SCAN+rVV10", "program": "our DFT code", "energy_above_hull_meV_per_atom": 427, "magnetic_order": "none"}, "notes_on_the_results": {"notes": ["The basins leave out 5% of the cell, where the density is under 0.001 electrons per bohr³."]}, "run_times": {"this_property": ["Our DFT code, r²SCAN+rVV10 single point with Bader charges (74 atoms, 50 k-points): 50 s on 16 vCPUs (AMD EPYC)."]}}